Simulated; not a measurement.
{"formula": "BaYPd2Al4", "space_group": "Amm2", "property": "orbital make-up of the electronic states", "method": {"name": "r²SCAN, with Löwdin's projections of the states", "program": "our DFT code", "known_error": "In our tests on 61 crystals, our DFT code and VASP agreed within 0.05 eV on a centre and 1 point on a share nine times in ten, but another choice of orbitals often changes a share by 10 to 60% of itself, and typically moves a centre by 0.1 eV, or by 0.3 for an early metal's d and 0.7 for a metal's p."}, "notes": ["Our DFT code projects the states on free atoms' orbitals, made orthogonal by Löwdin's method, and our own script averages over energy, so counts and shares are approximate.", "A shell's centre is the mean energy of the middle 80% of its filled states, over all its element's atoms, and its marks are the means around their 10% and 90% points. Its count includes its share of the bonds, so a formally empty shell has one too.", "Energies are from the Fermi level, and states are counted down to −12 eV, or −17 for Ba 5p, Y 4d and Al 3p. A shell may have gaps between its marks, so its centre is a mean and needn't be a level. Weight in a distant band can pull a mark far out, and the centre too.", "Densities of states are of both spins, and are converged to about 5%, except beside narrow peaks and in dips. Those at the Fermi level are averaged over about 0.1 eV, so beside a steep edge they take in its tail.", "The rest of the states lies in shells that aren't named, such as most elements' outer s, or in no orbital, as between the atoms. Most metals' empty p shells aren't projected on, so their neighbours' counts and shares take in part of that weight.", "The empty d shell of Ba is projected on for the shares, and not for the counts.", "The d shells of Ba and Y are wide enough to take in part of the neighbours' states, so their weight in the filled states and at the Fermi level can be too high.", "These states are calculated without spin–orbit coupling, which would split Ba 5p."], "structure": {"cell": {"a": 7.356, "b": 4.218, "c": 11.254}, "sites": [["Ba", "2a", 0, 0, 0], ["Y", "2b", 0.5, 0, 0.1009], ["Pd", "2a", 0, 0, 0.2703], ["Pd", "2b", 0.5, 0, 0.8325], ["Al", "4c", 0.2025, 0, 0.722], ["Al", "4c", 0.3174, 0, 0.3724]], "relaxed_in": "r²SCAN", "starting_structure": "a calculated one from the Open Quantum Materials Database"}, "values": {"filled_shells": {"Ba 5p": {"electrons_per_atom": 5.9, "centre_eV": -13.47, "lower_mark_eV": -13.6, "upper_mark_eV": -11.9}, "Y 4d": {"electrons_per_atom": 1.9, "centre_eV": -1.92, "lower_mark_eV": -5.6, "upper_mark_eV": -0.2}, "Pd 4d": {"electrons_per_atom": 9.3, "centre_eV": -3.96, "lower_mark_eV": -5.2, "upper_mark_eV": -2.6}, "Al 3p": {"electrons_per_atom": 2.4, "centre_eV": -2.71, "lower_mark_eV": -6.6, "upper_mark_eV": -0.5}}, "states_at_the_fermi_level_per_eV_per_atom": 0.56, "mean_states_per_eV_per_atom_in_ranges_from_the_fermi_level": {"−1.5 to 0 eV": 0.51, "−0.3 to 0 eV": 0.48, "0 to 0.3 eV": 0.5, "0 to 1.5 eV": 0.47}, "shares_at_the_fermi_level_percent": {"Al 3p": 42, "Y 4d": 23, "Ba 5d": 15, "Pd 4d": 6, "the rest": 13}, "states_at_the_fermi_level_per_eV_per_atom_of_its_element": {"Ba 5d": 0.68, "Y 4d": 1.04, "Pd 4d": 0.14, "Al 3p": 0.47}}, "ground_state": {"method": "r²SCAN", "program": "our DFT code", "energy_above_hull_meV_per_atom": 104, "magnetic_order": "none"}, "notes_on_the_results": {"notes": ["Within 1.5 eV of the Fermi level the density of states, per eV and atom and averaged over about 0.1 eV, is highest (0.62) at +1.40 eV. Within 1.5 eV of the Fermi level it is lowest (0.32) at +0.65 eV."]}, "run_times": {"this_property": ["Our DFT code, r²SCAN single point with density of states, 2 runs (8 atoms, 405 k-points, 2,601-point k-mesh for the density of states): 21 to 80 s each on 16 vCPUs.", "Of these, the runs added for the analysis of the shells (methods run: r²SCAN) used 21 vCPU-minutes.", "Of these, the runs added for the analysis of the Fermi level (methods run: r²SCAN) used 5.6 vCPU-minutes.", "A calculation may also rest on runs that weren't added for it."]}}